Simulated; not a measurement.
{"formula": "Tl2ZnSnF6", "space_group": "R-3", "property": "relaxed structure and formation energy", "method": {"name": "r²SCAN", "program": "our DFT code", "known_error": "On oxides and halides in our tests, it missed measured formation enthalpies by 0.07 eV per atom and volumes by 1% on average. Its competing phases and elements may have used any of our builds. Put on one zero, their energies agreed within 0.13 meV per atom in nine of ten, but about one magnetic run in fifty ended in another state."}, "notes": ["A learned potential took the relaxation's first steps, and DFT finished it. No distortion of lower symmetry was looked for, except any that an order of spins or orbitals brings, so the crystal may be unstable against one.", "The values with spin–orbit coupling rest on a further run, with no atom moved. All the others leave it out. In our tests on six compounds, our DFT code and VASP differed by 0.01 eV per atom on average in the coupling's effect on the formation energy.", "The hull is built from a list of measured and predicted phases of these elements, in the same method. Most of those were relaxed by a learned potential and then loosely by DFT, which in a few left the potential's cell as it was.", "Without spin–orbit coupling, which lowers free atoms of Tl, Pb, Bi and Po, the cohesive energy is too high.", "The formation energy is relative to hcp Tl, hcp Zn, grey Sn and F₂ molecules.", "Our list of phases has no other structure of this formula, so none was compared.", "Without spin–orbit coupling, the gap in r²SCAN of a halide of Tl or Pb is typically about 10% too narrow.", "With spin–orbit coupling a gap in r²SCAN is usually too narrow, so it needn't be nearer the real one than the gap without."], "values": {"formation_energy_eV_per_atom": -2.223, "energy_above_hull_meV_per_atom": 71, "cohesive_energy_eV_per_atom": 3.64, "band_gap_eV": 2.87, "gap_is_direct": false, "least_direct_gap_eV": 2.93, "density_g_per_cm3": 7.03, "volume_Å3_per_atom": 16.71, "magnetic_order": "none", "formation_energy_with_spin_orbit_eV_per_atom": -2.179, "band_gap_with_spin_orbit_eV": 2.69, "least_direct_gap_with_spin_orbit_eV": 2.74, "dimensions_of_bonding": 3, "is_polar": false, "nearest_neighbours_Å": {"Zn–F": 2.04, "Sn–F": 2.37, "Tl–F": 2.89}, "neighbours": {"Tl": "12 F at 2.89 to 3.39 Å", "Zn": "6 F at 2.04 Å [ZnF₆ octahedron]", "Sn": "6 F at 2.37 Å [SnF₆ octahedron, angles 85 to 95°]", "F": "1 Zn at 2.04 Å, 1 Sn at 2.37 Å (Zn–F–Sn 166°) and 4 Tl at 2.89 to 3.39 Å"}, "shortest_distances_of_other_pairs_Å": {"Tl–Zn": 3.6, "Tl–Sn": 3.76}, "lowest_mixture_of_other_formulas": [{"formula": "TlSnF3", "space_group": "Cc", "share_of_atoms": 0.5, "formation_energy_eV_per_atom": -2.239, "structure_is_from": "the Materials Project"}, {"formula": "TlZnF3", "space_group": "Pm-3m", "share_of_atoms": 0.5, "formation_energy_eV_per_atom": -2.348, "structure_is_from": "the Materials Project"}], "energy_above_that_mixture_meV_per_atom": 71}, "structure": {"cell": {"a": 6.273, "c": 14.71}, "sites": [["Tl", "6c", 0, 0, 0.2444], ["Zn", "3a", 0, 0, 0], ["Sn", "3b", 0, 0, 0.5], ["F", "18f", 0.0336, 0.4766, 0.7481]], "relaxed_in": "r²SCAN", "before_relaxation": {"source": "a calculated one from the Alexandria database", "space_group": "R-3", "cell": {"a": 6.342, "c": 15.138}, "sites": [["Tl", "6c", 0, 0, 0.2459], ["Zn", "3a", 0, 0, 0], ["Sn", "3b", 0, 0, 0.5], ["F", "18f", 0.0286, 0.4717, 0.7466]]}}, "notes_on_the_results": {"notes": ["Through its 12 F, Tl shares faces with 6 Tl, 4 Zn and 4 Sn, and corners with 12 Tl. Through its 6 F, Zn shares faces with 8 Tl, and corners with 6 Sn. Through its 6 F, Sn shares faces with 8 Tl, and corners with 6 Zn.", "No moments survive from a start with parallel spins.", "The band gap is indirect, from the zone-boundary point k = (0, 0.5, 1) to a point near k = (0.25, 0.2, 1.49). The least direct gap lies at a point near k = (0.26, 0.22, 1.46). Here k is in the reciprocal axes of the conventional cell."]}, "run_times": {"relaxation_and_ground_state": ["The learned potential PET-MAD, first guess at the structure, which DFT may not use (10 atoms): 13 s on 4 vCPUs (Intel Xeon).", "Our DFT code, r²SCAN single point, 2 runs (10 atoms): 9 s (50 k-points) and 11 s (4×4×4 k-mesh, spin-polarised) on 4 vCPUs (Intel Xeon).", "Our DFT code, r²SCAN relaxation (10 atoms, 4×4×4 k-mesh, 7 steps): 15 s on 4 vCPUs (Intel Xeon).", "Our DFT code, r²SCAN relaxation (10 atoms, 6×6×6 k-mesh, 2 steps): 8 s on 16 vCPUs (Intel Xeon).", "Our DFT code, r²SCAN single point with band energies, 3 runs (10 atoms, 4×4×4 k-mesh): from 11 s (bands at 38 k-points) to 14 s (bands at 81 k-points) on 4 vCPUs (Intel Xeon), summing to 37 s.", "Our DFT code, r²SCAN+SOC single point with band energies, 2 runs (10 atoms, 50 k-points): 9 s (with a search for the band edges over many further k-points) and 13 s (bands at 12 k-points) on 16 vCPUs (Intel Xeon).", "Together these used 14 vCPU-minutes."]}}